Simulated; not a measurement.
{"step": "Al(CH3)3* → Al(CH3)2* + CH3*", "covered_by": "O*, 12 in the cell, or 10.7 a nm²", "face": "Mo(110)", "about": "Part of a network of reactions for the thermal atomic layer deposition of Mo on itself. The slab was cut from the crystal at rev-vdW-DF2's lattice (a = 3.149 Å), and is 6.7 Å thick, with its lowest 50% of atoms held. In rev-vdW-DF2's tests of this slab with Cl, CO and an adatom, a finer k-mesh than the energies' moved an energy of adsorption by up to 0.03 eV (1.5%), a wider cell (where the site was the same) by 0.02 eV (0.8%), and more held layers by 0.02 eV (0.9%), where the percentages are of those energies' mean size. ", "method": "Plane-wave PAW DFT in our DFT code. rev-vdW-DF2 made the structures and vibrations, from starts that learned potentials proposed, and r²SCAN+rVV10, optB88-vdW and RPBE are single points on those structures. optB88-vdW is close kin to rev-vdW-DF2, so their agreement shows little. RPBE has no dispersion, so it binds large fragments too weakly, to the slab and to each other. A star marks what is adsorbed. Energies are electronic, with no zero-point energy unless they say so. PET-MAD ran with D3 dispersion. The slab is Mo64, with its lowest 32 atoms held, in a cell of 1.12 nm² by 25 Å, with a dipole correction. Its k-mesh is 2×2 shifted for structures and 3×3 for energies, which are extrapolated from a Gaussian smearing of 0.2 eV. Each energy had a search for lower electronic states. rev-vdW-DF2's also tested for a magnet, and the other methods have spin only where it found one. In a bond or a structure the slab's atoms are marked (s) and the layer's (l), and z is from the slab's highest atom under the layer alone. Atoms count as bonded within 1.22 times the sum of their covalent radii plus 0.1 Å, and hollows of different stacking aren't told apart. Wavenumbers are with the slab held still, so by the reduced mass the stretch of a bond to one of its atoms is too low, by up to about half where that atom is much the lighter. The layer is held still too, so the stretch of a heavy atom's bond to one of its light atoms can be several times too low. The layer's copies are spectators, and whatever the equation names is added to them. Every structure has that same count, which stay whole on the slab but are arranged anew, and its energy is taken against the layer alone, as its own search arranged it, which needn't be the lowest way. What is added can squeeze the spectators into the rest of a small cell, which can cost more than on a wide face at this coverage. Only a metal atom that is added, bare or in a complex, may bond to spectators, and not if one of its ligands is their like. Any other bond to one counts as another species, and so as another step. Whether such a layer would form, or last at a process's temperature, isn't tested here. Each reactant and product is at its lowest found, in a cell of its own with the whole layer. But Al(CH3)3* was sought by landing the free molecule, so a lower form may lie behind a barrier. A path may pass through such a form, and the values still count from the given one.", "the_layer_alone_in_rev-vdW-DF2": {"copies_by_their_bonds": {"O to 3 Mo": 11, "O to 4 Mo": 1}}, "search": "The learned potential PET-MAD began 18 scans and 40 guesses with the bonds half made, tried tops in 96 further arrangements of the spectators, and refined the lowest. DFT tried 3 of its lowest paths, and a lower one may exist. Moves between sites, of the spectators too, are taken to be faster than the step.", "known_errors": ["Against 15 barriers of small molecules on Ru, Rh, Ir and NiAl, derived from measurements (three are those of functionals that match molecular beams, one of them RPBE), the mean absolute error was 0.41 eV (46% of the mean size) in rev-vdW-DF2, 0.50 (55%) in r²SCAN+rVV10, 0.35 (39%) in optB88-vdW and 0.16 (18%) in RPBE. On average rev-vdW-DF2 put the 7 from the gas 0.56 eV (77%) too low, the 5 splittings on the surface 0.29 eV (31%) too low and the 3 recombinations 0.28 eV (22%) too high. In rev-vdW-DF2, 29 differences between them of over 0.2 eV (0.87 on average) were 58% off, and 86% had the right sign. So rev-vdW-DF2 missed our pass mark (0.2 eV and 25%, with differences under 50% off and 85% right in sign). RPBE met it. Trends between faces are barely tested. No measured case had a halogen, a precursor or a large ligand, or was on Mo or a silicide.", "In all 26 whole reactions that were checked against tabulated enthalpies (of metal halides, carbonyls and RuO₄), all four methods put the way from the gaseous precursor to the film too far uphill, by a mean 1.6 to 1.9 eV a molecule (47% to 57% of the mean size). Their spread doesn't show this error, and how it's shared among the steps is unknown.", "That check is of clean faces. Among spectators only two values were checked, water's binding among O on Ru and CO's barrier to burning among O on Rh (with 0.44 of a layer, against the measured 0.5), and the mean absolute error was 0.18 eV (20% of the mean size) in rev-vdW-DF2, 0.33 (37%) in r²SCAN+rVV10, 0.18 (21%) in optB88-vdW and 0.27 (30%) in RPBE. These are too few for a pass.", "A lower arrangement may exist. A fragment that is no step's reactant has seldom had such a start.", "Of 161 random states and tops on covered faces, a search twice as long from another seed found one lower by over 0.1 eV for 29 (18%), by 1.12 eV at most, and only a higher one for 25. It found one for 1 of the 2 that had none.", "In 14 random cases with no spin in the narrower cells, VASP's r²SCAN+rVV10 gave the saddles' heights over their two ends within 0.008 eV of this program's on average (1.0% of their mean size), and 0.04 eV at worst."], "outcome": "On the lowest proposed path DFT found no saddle, and its start relaxed straight to the products. The top is no stationary point: DFT relaxed it with its reacting coordinates held where PET-MAD's path was highest, and with springs on any other bond within the adsorbate that was about to part.", "in_rev-vdW-DF2": {"apart": {"Al(CH3)3*": "Al to 2 Mo; C to 1 Mo (×2); H to 1 Mo; Al to a spectator's O", "CH3*": "C to 3 Mo"}, "along_the_path": {"top": {"eV_against_the_top_on_the_structures_mesh": 0.0, "parting_Al1–C6_Å": 2.89, "bonded": "C to 2 Mo; Al to a spectator's O"}, "after": {"eV_against_the_top_on_the_structures_mesh": -0.01, "parting_Al1–C6_Å": 3.14, "bonded": "C to 2 Mo; Al to a spectator's O"}}, "at_the_top": {"bonds_to_the_slab_Å": {"C6–Mo(s)": [2.29, 2.53]}, "own_bonds_Å": {"Al1–C2": 1.95, "Al1–C10": 1.94}, "bader_charge_e": 0.48, "bader_charges_e": {"Al1": 2.29, "C2": -0.76, "C6": -0.48, "C10": -0.77}, "work_function_eV": {"the_layer_alone": 5.94, "with_it": 5.12}, "wavenumbers_cm-1": "34 40 66 80 108 144 151 156 163 260 299 345 372 533 572 573 623 649 679 714 727 1186 1195 1198 1375 1388 1390 1394 1400 1401 2851 2906 2924 2933 2939 2986 3001 3010 3032", "to_the_nearest_spectators_Å": ["Al1–O(l) 1.80", "H8–O(l) 2.32", "H8–O(l) 2.49"], "structure_Å": "Al1 0.00 0.00 3.01; C2 -0.36 1.82 3.59; H3 -1.42 2.07 3.40; H4 -0.20 1.94 4.67; H5 0.23 2.60 3.08; C6 2.65 0.34 1.92; H7 2.16 1.17 2.48; H8 3.71 0.47 2.21; H9 2.39 -0.65 2.33; C10 -0.03 -1.67 3.99; H11 -1.00 -2.16 3.82; H12 0.74 -2.38 3.64; H13 0.09 -1.52 5.07; Mo(s) 1.55 0.71 -0.05; Mo(s) 4.19 0.67 -0.06; O(l) -0.04 -0.16 1.21; O(l) 5.61 -0.26 1.09; O(l) 4.83 2.34 1.02"}}, "notes": ["On the clean face's lowest proposed path DFT found no saddle, as it only falls towards the products, so there is no top to compare.", "Where a top lies below the reactants or the products, the barrier is only the rise to the higher of those."], "doubts": ["The barrier to getting through the layer from the gas has no estimate here, and may be what limits this step.", "Some of these results are doubtful; see the notes after them."], "notes_on_the_results": {"doubts": ["In rev-vdW-DF2 2 of 6 starts of Al(CH3)3* didn't stay as they were. The lowest of those became Al(CH3)2* + CH3*, 0.93 eV below the given state, which may be short-lived.", "On PET-MAD 11 of 56 starts of Al(CH3)3* broke up, so it may split where it reaches the slab, as most of those starts put it in a ready hole in the layer. Its state is only the lowest that stayed whole.", "In rev-vdW-DF2 3 of 5 starts of Al(CH3)3* on the clean face didn't stay as they were. The lowest of those became Al(CH3)* + 2 CH3*, 1.31 eV below the given state, which may be short-lived."]}, "run_times": ["a search for a fragment's layers with the learned potential PET-MAD (89 atoms): 1,288 s on 16 vCPUs (AMD EPYC).", "anneals by molecular dynamics, and relaxations with a learned potential, and not DFT (76 atoms): 125 s on one shared H100.", "relaxations with a learned potential, and not DFT (76 atoms): 2 s on one shared H100.", "rev-vdW-DF2 relaxation of a slab in our DFT code, 5 runs (76 atoms): 40 to 62 s each on 16 vCPUs (AMD EPYC).", "rev-vdW-DF2 single point on a slab in our DFT code, with a search for lower electronic states, 4 runs (76 to 89 atoms): 20 to 619 s each on 16 vCPUs (AMD EPYC, Intel Xeon).", "a search for a fragment's poses with the learned potential PET-MAD (77 atoms): 574 s on 16 vCPUs (AMD EPYC).", "a search for a step's saddles with the learned potential PET-MAD, 2 runs (77 to 89 atoms): 784 to 1,741 s each on 16 vCPUs (AMD EPYC, Intel Xeon).", "a search for a fragment's poses among spectators with the learned potential PET-MAD (89 atoms): 723 s on 16 vCPUs (AMD EPYC).", "rev-vdW-DF2 search for a saddle and its ends in our DFT code, with the learned potential PET-MAD choosing the steps (89 atoms): 1,187 s on 16 vCPUs (Intel Xeon).", "r²SCAN+rVV10 single point on a slab in our DFT code, with a search for lower electronic states, 2 runs (76 to 89 atoms): 150 to 200 s each on 16 vCPUs (AMD EPYC).", "optB88-vdW single point on a slab in our DFT code, with a search for lower electronic states, 2 runs (76 to 89 atoms): 68 s each on 16 vCPUs (AMD EPYC).", "RPBE single point on a slab in our DFT code, with a search for lower electronic states, 2 runs (76 to 89 atoms): 35 to 54 s each on 16 vCPUs (AMD EPYC).", "rev-vdW-DF2 force constants of an adsorbate by finite differences in our DFT code, 3 runs (89 atoms): 490 to 1,391 s each on 16 vCPUs (AMD EPYC, Intel Xeon)."]}